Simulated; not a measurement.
{"formula": "Nd2Zr2O7", "space_group": "Fd-3m", "property": "sound speeds, the Debye temperature, and rough estimates of the thermal conductivity", "method": {"name": "Christoffel's equation for sound, starting from the crystal as relaxed in PBEsol", "program": "dft", "run_in": "PBEsol", "by_quantity": ["Debye temperature, longitudinal speed of sound, transverse speed of sound: PBEsol, from the elastic constants"], "in_general": "The elastic constants, from strained cells in the ground state's own method, give the speeds and the Debye temperature. Cahill's model gives the conductivity of a glass, and Slack's formula a rough one for the crystal, with no scattering calculated and the anharmonicity guessed from Poisson's ratio. In our test on 51 measured crystals, with r²SCAN's elastic constants, Slack's was typically off by a factor of 2.6, either way. The ground state's own program gives the stresses. Our own scripts fit the elastic constants to them, and apply the published formulas.", "caveats": ["Our PAW files hold the 4f electrons of Nd in the core, as those of a trivalent ion, so its 4f moments and levels are left out unless a method treats that shell by name."]}, "values": {"longitudinal_sound_speed_of_a_polycrystal_in_km/s": 6.79, "shear_sound_speed_of_a_polycrystal_in_km/s": 3.78, "Debye_mean_of_the_sound_speeds_in_km/s": 4.21, "highest_sound_speed_in_any_direction_in_km/s": 6.81, "lowest_sound_speed_in_any_direction_in_km/s": 3.74, "acoustic_impedance_of_a_polycrystal_in_MRayl": 43.6, "Debye_temperature_from_the_elastic_constants_in_K": 523, "least_lattice_thermal_conductivity_at_300_K_by_Cahill's_model_in_W/(m_K)": 1.15, "lattice_thermal_conductivity_at_300_K_by_Slack's_formula_in_W/(m_K)": 9.1}, "structure": {"origin_choice": 2, "cell": {"a": 10.645}, "sites": [["Nd", "16c", 0, 0, 0], ["Zr", "16d", 0.5, 0.5, 0.5], ["O", "8a", 0.125, 0.125, 0.125], ["O", "48f", 0.4147, 0.125, 0.125]], "relaxed_in": "PBEsol", "starting_structure": "a measured one from the Crystallography Open Database"}, "notes_on_the_results": {"notes": ["Sound, from the elastic constants by the DFT code's PBEsol: in a polycrystal 6.79 km/s lengthwise and 3.78 in shear, from a bulk modulus of 174 GPa, a shear modulus of 91.6 GPa and a density of 6.42 g/cm³. Its acoustic impedance is 43.6 MRayl.", "The three waves' speeds in km/s are 6.76, 3.81 and 3.81 along a. Over all directions they range from 3.74 to 6.81.", "Debye temperature: 523 K, from a mean speed of 4.21 km/s, which is over the single crystal's directions and weights the slowest waves most.", "Cahill's model gives 1.15 W/(m K) at 300 K for the conductivity that its lattice would have as a glass, which is roughly the least that it could have.", "Slack's formula gives 9.1 W/(m K) at 300 K, for 22 atoms in the primitive cell and a Grüneisen parameter of 1.63, which is only guessed from Poisson's ratio, 0.28. No scattering of phonons was calculated."]}, "run_times": {"this_calculation": ["PBEsol relaxation in a fixed cell for the elastic constants, 2 runs (22 atoms, 4×4×4 k-mesh): 12 s (4 steps) and 28 s (5 steps) on 16 vCPUs."]}}